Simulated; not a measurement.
{"formula": "AgAlSnS4", "space_group": "Imma", "property": "elastic stiffness", "method": {"name": "r²SCAN, from the stresses under strains of about 1% with the atoms relaxed, at 0 K", "program": "dft", "known_error": "In our tests of r²SCAN on semiconductors and insulators without moments, the bulk modulus was typically 6% from the measured one (167 crystals), and the shear modulus 4%, mostly too high (57)."}, "notes": ["The constants are the independent ones, in Voigt's notation, with x along a and y in the plane of a and b.", "The first three moduli are a polycrystal's, as Hill's means of Reuss's and Voigt's bounds, and they give the sound speeds and the Debye temperature. The hydrostatic bulk modulus is a single crystal's, in the limit of zero pressure. The minimum conductivity is Cahill's estimate of what vibrations alone would carry in the same solid fully disordered, at high temperature, and isn't the crystal's.", "An elastically stable crystal can still have unstable vibrations.", "The values leave out spin–orbit coupling.", "The remaining notes are on the crystal's structure and ground state.", "r²SCAN puts Cu's and Ag's filled d levels too high, so such a compound's gap is typically 0.6 to 1.1 eV too narrow, and can close."], "values": {"bulk_modulus_GPa": 78.7, "shear_modulus_GPa": 30.2, "young_modulus_GPa": 80.3, "poisson_ratio": 0.33, "elastically_stable": true, "elastic_constants_GPa": {"C11": 118, "C12": 39.5, "C13": 64.3, "C22": 143, "C23": 70.2, "C33": 102, "C44": 44.8, "C55": 43.5, "C66": 16.3}, "density_g_per_cm3": 4.39, "hydrostatic_bulk_modulus_GPa": 78.4, "bulk_modulus_bounds_GPa": [78.4, 79.0], "shear_modulus_bounds_GPa": [26.9, 33.5], "universal_anisotropy_index": 1.3, "bulk_over_shear_modulus": 2.61, "young_moduli_along_x_y_z_GPa": [77.1, 94.8, 48.8], "linear_compressibilities_along_x_y_z_per_TPa": [5.0, 3.53, 4.21], "longitudinal_sound_speed_km_per_s": 5.21, "transverse_sound_speed_km_per_s": 2.62, "mean_sound_speed_km_per_s": 2.94, "debye_temperature_K": 319, "minimum_lattice_thermal_conductivity_W_per_m_K": 0.77}, "structure": {"cell": {"a": 7.29, "b": 7.561, "c": 10.482}, "sites": [["Ag", "4e", 0, 0.25, 0.6427], ["Al", "4c", 0.25, 0.25, 0.25], ["Sn", "4a", 0, 0, 0], ["S", "8h", 0, 0.0339, 0.243], ["S", "8i", 0.24, 0.25, 0.015]], "relaxed_in": "r²SCAN", "starting_structure": "a calculated one from the Alexandria database"}, "ground_state": {"method": "r²SCAN", "program": "dft", "energy_above_hull_meV_per_atom": 17, "magnetic_order": "none"}, "run_times": {"this_property": ["r²SCAN relaxation in a fixed cell for the elastic constants, 7 runs (14 atoms, 192 k-points): from 12 s (1 step) to 42 s (5 steps) on 16 vCPUs, summing to 3.0 min.", "r²SCAN single point for the elastic constants (14 atoms, 192 k-points): 19 s on 4 vCPUs (AMD EPYC).", "Together these used 49 vCPU-minutes."]}}